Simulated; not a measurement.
{"formula": "CdSiSb2", "space_group": "I-42d", "property": "point defect", "of": {"defect": "Li on Cd's site"}, "method": {"name": "DD-RSH-CAM supercell at one k-point, with the atoms held where r²SCAN+rVV10 left them after a search in PBEsol, and corrected for its size", "program": "VASP 6.6.1, with our DFT code for the band gap and the permittivities, and pydefect 0.10.1 for the correction", "known_error": "Four deep acceptors' levels were 0.4 to 1.2 eV deeper than measured."}, "notes": ["Charges from +1 to −1 were calculated, in a supercell of 48 atoms whose images lie 11.6 Å apart. There, at one mean-value k-point, away from Γ, VASP relaxed eight defect structures with PBEsol, and then, with r²SCAN+rVV10, the best at each charge that the defect held. A relaxation stops, often at its first step in the second functional, once it is predicted to gain under 4 meV more in the first or 8 meV in the second, and that gain is counted. One that runs out of steps may have up to 50 meV left. The size correction (after Kumagai and Oba) uses a static permittivity of 16.0.", "Only the nearest neighbours are listed, so longer bonds may be left out.", "A shallow level's depth isn't the hybrid's own, since the model takes its mass and permittivity from the study in r²SCAN.", "The remaining notes are on the crystal's structure and ground state.", "Without spin–orbit coupling, a narrow gap in r²SCAN+rVV10 of a compound of Sb, Te, Hg or Tl can be too wide as well as too narrow.", "With spin–orbit coupling a gap in r²SCAN+rVV10 is usually too narrow, so it needn't be nearer the real one than the gap without."], "caution": "Some of these results are doubtful; see the notes after them.", "values": {"host_band_gap_eV": 0.95, "stable_charges": [0, -1], "transition_levels": [{"charges": "0/-1", "above_valence_band_eV": 0.01, "below_conduction_band_eV": 0.93, "kind": "shallow acceptor"}]}, "structure": {"cell": {"a": 6.318, "c": 11.984}, "sites": [["Cd", "4a", 0, 0, 0], ["Si", "4b", 0, 0, 0.5], ["Sb", "8d", 0.2788, 0.25, 0.125]], "relaxed_in": "r²SCAN+rVV10", "starting_structure": "a calculated one from the Alexandria database"}, "ground_state": {"method": "r²SCAN+rVV10", "program": "our DFT code", "energy_above_hull_meV_per_atom": 79, "magnetic_order": "none"}, "notes_on_the_results": {"notes": ["VASP then ran DD-RSH-CAM on two of the defect's structures and on the perfect cell, with the atoms held. Those are the states that were stable in r²SCAN or might become so, and the hybrid hasn't tested any other charge. The valence-band top is the perfect cell's highest level, moved by r²SCAN's step from its k-point to the true top, and the gap of 0.9 eV is DD-RSH-CAM's by our DFT code. These values leave out spin–orbit coupling, which narrows the ground state's gap by 0.14 eV. DD-RSH-CAM's share of exact exchange falls from 100% at short range to 7% at long range, which is the inverse of the crystal's electronic permittivity, and is half way between at 0.4 Å.", "As the Fermi level rises through the gap, the defect's charge goes from 0 to −1. (0/−1) is shallow: no deeper state of its hole was found, and a hydrogen-like model with a calculated band mass of 0.24 free-electron masses binds it by roughly 0.013 eV. No positive state was found to be stable in the gap.", "Counting from the valence-band top, the study from r²SCAN+rVV10's energies, in HSE06's gap of 0.9 eV, has (0/−1) shallow, about 0.013 eV from the valence-band top by a hydrogen-like model.", "At a charge of −1, it has 4 Sb at 2.67 Å, where Cd had 4 Sb at 2.80 Å.", "In DD-RSH-CAM some of the charge is in a band at a charge of 0, so that state is left out.", "These further numbers aren't settled. A state at a charge of 0 isn't counted, since some of the charge is in a band. If it is counted, then by DD-RSH-CAM's own states, at 0 and −1, (0/−1) lies 0.11 eV inside the valence band. The energy of so spread a hole depends on the cell. At its one k-point, the perfect crystal's highest filled level lies 0.38 eV below the valence-band top, and the hole gains up to 0.12 eV by exchange with itself."]}, "run_times": {"this_property": ["Our DFT code, r²SCAN DFPT permittivity and Born charges with their ground state (8 atoms, 200 k-points, further k-points of its own for the field's response): 52 s on 16 vCPUs (AMD EPYC).", "Our DFT code, RPA@r²SCAN dielectric matrix at one q-point with its ground state (8 atoms, 4 k-points, 998 empty bands, 150 eV screening cutoff): 30 s on 16 vCPUs (AMD EPYC).", "Our DFT code, DD-RSH-CAM single point (8 atoms, 75 k-points): 88 s on 16 vCPUs (AMD EPYC).", "Our DFT code, DD-RSH-CAM's screened stand-in single point with band energies (8 atoms, 75 k-points, bands at 2 k-points): 81 s on 16 vCPUs (AMD EPYC).", "Our DFT code, r²SCAN single point, 2 runs (8 atoms): 6 s (36 k-points) and 9 s (200 k-points) on 4 vCPUs (AMD EPYC).", "Our DFT code, r²SCAN single point with band energies, 2 runs (8 atoms, 5×5×5 k-mesh): 9 s (bands at 3 k-points) and 19 s (bands at 61 k-points) on 4 vCPUs (AMD EPYC).", "Our DFT code, HSE06 single point with band energies (8 atoms, 75 k-points, bands at 2 k-points): 62 s on 16 vCPUs (AMD EPYC).", "Our DFT code, r²SCAN single point with band energies (8 atoms, 75 k-points, bands at 4 k-points): 15 s on 4 vCPUs (Intel Xeon).", "Our DFT code, r²SCAN DFPT Γ-point phonons, permittivity and Born charges with their ground state (8 atoms, 200 k-points, further k-points of its own for the field's response): 1.9 min on 16 vCPUs (Intel Xeon).", "pydefect, finite-size charge corrections, 8 runs: 2 to 3 s each on 4 vCPUs (AMD EPYC), summing to 19 s.", "Its runs, timed or not, include those on the perfect crystal, and the semilocal search for the defect's structures."]}}